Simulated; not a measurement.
{"formula": "Zn4P6N12S", "space_group": "I-43m", "property": "vacancy", "of": {"defect": "S vacancy", "charge": 0}, "method": {"name": "r²SCAN supercell, relaxed in a fixed cell", "program": "dft", "known_error": "In 25 pure metals the vacancy's energy was 0.3 eV from the measured one on average and up to 1.1 eV off, and five vacancies other than O's in compounds with a gap were 0.2 to 1.1 eV too low; no alloy or metallic compound was checked, and of magnetic compounds only two oxides, whose O vacancies were 0.3 and 0.9 eV too high."}, "notes": ["It is in a supercell of 92 atoms that repeats every 11.6 Å.", "In the compound the chemical potential of S is at most its element's, and wherever it is lower, the vacancy costs less by as much.", "Only the neutral defect was calculated, though in a crystal with a gap a charged one may cost less.", "The remaining notes are on the crystal's structure and ground state.", "The gap in r²SCAN is typically 20 to 30% too narrow, by our tests."], "values": {"formation_energy_with_its_atom_put_in_its_element_eV": 5.01, "the_same_with_no_atom_moved_eV": 5.11, "element_as": "orthorhombic S₈ (space group Fddd)", "change_of_net_moment_muB": 0.0}, "structure": {"cell": {"a": 8.176}, "sites": [["Zn", "8c", 0.1658, 0.1658, 0.1658], ["P", "12d", 0.25, 0.5, 0], ["N", "24g", 0.1401, 0.1401, 0.41], ["S", "2a", 0, 0, 0]], "relaxed_in": "r²SCAN", "starting_structure": "a calculated one from the Materials Project"}, "ground_state": {"method": "r²SCAN", "program": "dft", "energy_above_hull_meV_per_atom": 0, "magnetic_order": "none"}, "notes_on_the_results": {"notes": ["Relaxing moves the nearest atoms: 4 Zn by 0.10 Å inwards.", "The crystal's gap in r²SCAN is 4.79 eV, and the vacancy leaves 2.0 electrons in it, about 1.0 eV above the valence band, and 6.0 empty states in it, about 4.0 eV above the valence band.", "A learned potential (PET-OMat) gave DFT its first guess, and found no other low minimum by pushing the atoms around this vacancy."]}, "run_times": {"this_property": ["The learned potential PET-OMat, relaxations of a supercell with a vacancy (91 atoms, 1 defect position): 71 s on 16 vCPUs (AMD EPYC).", "r²SCAN relaxation in a fixed cell, 2 runs (2×2×2 k-mesh, 5 steps): 14 s (92 atoms) and 15 s (91 atoms) on 16 vCPUs (AMD EPYC).", "r²SCAN single point, 3 runs (91 atoms): from 12 s (16 k-points) to 18 s (2×2×2 k-mesh, spin-polarised) on 16 vCPUs (AMD EPYC), summing to 46 s.", "r²SCAN single point, 3 runs: from 10 s (23 atoms, 32 k-points) to 26 s (91 atoms, 2×2×2 k-mesh) on 4 vCPUs (AMD EPYC), summing to 48 s.", "Together these used 42 vCPU-minutes.", "Its runs, timed or not, include those on the perfect crystal, but not any shared ones behind its element's energy."]}}